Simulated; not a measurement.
{"formula": "Nd3Si2S8I", "space_group": "C2/c", "property": "effective masses", "method": {"name": "r²SCAN without spin–orbit coupling or phonons, as the bare bands' conductivity masses, averaged over each edge's carriers at 300 K", "program": "Our DFT code and BoltzTraP2 26.3.1", "known_error": "We have no test with 4f electrons in the core, and in our tests against HSE06 with spin–orbit coupling, r²SCAN's mean masses were 8% off for the electrons of 12 semiconductors and 13% off for the holes of nine, which were mostly too light."}, "notes": ["A carrier's mass is the harmonic mean over directions.", "The distance to the next band is the least at one k-point, among the states within 0.1 eV of the edge.", "Spin–orbit coupling on its heavy atoms can change the masses markedly.", "Real 4f levels, which are left out, can lie within the gap, and then take the place of a band edge.", "Coordinates of k are in the reciprocal axes of the conventional cell.", "The remaining notes are on the crystal's structure and ground state.", "Nd is calculated as trivalent, with its 4f electrons held in the core, so their moment and levels are left out. Its PAW file is pslibrary's, regenerated with an added f projector that was set by agreement with VASP.", "The gap in r²SCAN is usually too narrow, but the 4f levels that are left out, above all Pr's and Tb's, can really lie inside a wide gap, and make the real one narrower still.", "The ground state's values with spin–orbit coupling are our DFT code's without it, plus the changes that VASP finds in r²SCAN, since our DFT code can't add it with our PAW files that hold 4f electrons in the core."], "structure": {"cell": {"a": 15.977, "b": 7.849, "c": 10.867, "beta": 97.9}, "sites": [["Nd", "4e", 0, 0.098, 0.25], ["Nd", "8f", 0.1986, 0.6227, 0.1818], ["Si", "8f", 0.1598, 0.0368, 0.0293], ["S", "8f", 0.0685, 0.1542, 0.5432], ["S", "8f", 0.1452, 0.2448, 0.1471], ["S", "8f", 0.1494, 0.099, 0.8387], ["S", "8f", 0.2184, 0.431, 0.4148], ["I", "4e", 0, 0.5134, 0.25]], "relaxed_in": "r²SCAN", "starting_structure": "a measured one from the Crystallography Open Database"}, "values": {"electron_mass_mₑ": 1.7, "electron_masses_by_direction_mₑ": {"at 3° from [10−1]": 1.6, "along b": 1.7, "at 18° from [101]": 1.9}, "electron_density_of_states_mass_mₑ": 2.6, "effective_density_of_conduction_states_at_300_K_per_cm3": 1.1e+20, "conduction_bottom_at": "near k = (0.18, 0, 0.45)", "distance_to_the_next_conduction_band_eV": 0.0, "hole_mass_mₑ": 1.4, "hole_masses_by_direction_mₑ": {"at 14° from the normal to the bc plane": 0.7, "at 14° from c": 2.9, "along b": 3.1}, "hole_density_of_states_mass_mₑ": 1.7, "effective_density_of_valence_states_at_300_K_per_cm3": 5.7e+19, "valence_top_at": "Γ", "distance_to_the_next_valence_band_eV": 0.05}, "ground_state": {"method": "r²SCAN", "program": "our DFT code", "energy_above_hull_meV_per_atom": 0, "magnetic_order_without_4f_moments": "none"}, "run_times": {"this_property": ["Our DFT code, r²SCAN single point with band energies, 6 runs (28 atoms, 18 k-points): from 7 s (bands at 5 k-points) to 74 s (bands at 320 k-points) on 16 vCPUs (AMD EPYC), summing to 4.5 min.", "Our DFT code, r²SCAN single point with band energies (28 atoms, 18 k-points, bands at 1 k-point): 24 s on 4 vCPUs (AMD EPYC).", "BoltzTraP2, band interpolation and Boltzmann transport (28 atoms, 12 bands, 478 irreducible k-points): 20 s on 4 vCPUs (AMD EPYC).", "Together these used 74 vCPU-minutes."]}}